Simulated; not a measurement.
{"material": "amorphous Ge₃₈Sb₁₁Se₅₁", "family": "infrared chalcogenide glasses", "design": {"base": "Se", "second": "Sb", "second_percent": 11, "third": "Ge", "third_percent": 38, "fourth": null, "fourth_percent": 0}, "nominal_atomic_percent": {"Ge": 38.0, "Sb": 11.0, "Se": 51.0}, "method": "One cell of this glass, which learned potentials quenched from the melt and DFT then relaxed. One cell's values scatter about the glass's. The melts were cooled under a load, which was chosen to bring six trial glasses near their measured densities. So fast a quench leaves more disorder than a real glass has, and the composition may really crystallise or unmix. VASP then calculated the cells in r²SCAN+rVV10 at one k-point, without spin. A cell counts as relaxed if no force is over 0.15 eV/Å. A learned potential proposes how the ions follow a strain or a field, and directions in which it slides are pinned. That can leave one cell's modulus a fifth too high. The moduli are Voigt's averages, an upper bound. Neighbours are counted within 0.4 Å of the sum of their covalent radii but not across four-membered rings, and their means are over the atoms. The mean bond length averages each kind of bond's median. The formation energy is from the elements' crystals and molecules, whose runs had their own cutoff and k-meshes, with no correction. The electrons' responses are plain r²SCAN's. The spectrum is of independent electrons on a finer mesh, with the empty bands raised by HSE06's shift. Tauc's line is fitted where α is 100,000 to 400,000 per cm. The index is at 1550 nm, from that spectrum alone. The index leaves out the defects' absorption, below the Tauc gap or under 0.25 eV in r²SCAN. A nearly gapless cell's index can be a fifth from the others'.", "check_against_measurements": {"summary": "Against measurements on chalcogenide films and glasses, this method's mean error, and its root-mean-square error in a change, were: density 3% low and 4% (32 cases, and 1 with no value); Young's modulus 14% low and 20% (32 cases); index 7% high and 11% (18 cases); dielectric constant κ 4% high and 24% (8 cases, and 2 with no value); Tauc gap 22% low and 29% (27 cases). Over amorphous materials of all sorts, they were 1% high and 2% for 50 bond lengths, and 1% high and 13% for 53 coordination numbers. Between like materials the Tauc gap did no better than predicting no change. There were too few cases to judge dielectric constant κ. No formation energy or thermal conductivity was compared.", "properties": {"density": {"bar": "met", "least_change_taken_as_resolved": "10%"}, "Young's modulus": {"bar": "missed, with an error in a change of 20%, against a bar of 13% and 44% for predicting no change", "least_change_taken_as_resolved": "22%"}, "refractive index": {"bar": "missed, with an error in a change of 11%, against a bar of 3.5% and 22% for predicting no change", "least_change_taken_as_resolved": "13%"}, "mean bond length": {"bar": "missed, with an error in a change of 2.7% among films, against a bar of 2% and 22% for predicting no change", "least_change_taken_as_resolved": "4%"}, "mean coordination number": {"bar": "missed, with an error in a change of 13% (15% among films), against a bar of 10% and 69% for predicting no change", "least_change_taken_as_resolved": "17%"}}, "failed": {"Tauc gap, between like materials": "an error in a change of 29%, against a bar of 9% and 24% for predicting no change"}}, "atoms_in_the_cell": {"Ge": 39, "Sb": 12, "Se": 53}, "density_g_per_cm3": 4.827, "youngs_modulus_gpa": 24.72, "mean_coordination": 2.885, "mean_bond_length_angstrom": 2.514, "formation_energy_ev_per_atom": -0.122, "bulk_modulus_gpa": 19.422, "shear_modulus_gpa": 9.597, "failures": [], "structure_from_the_learned_potential": {"cubic_cell_side_angstrom": 14.29, "positions_angstrom": {"Ge": [[13.59, 11.121, 0.333], [9.53, 8.211, 13.136], [0.06, 3.841, 6.933], [11.079, 5.792, 7.344], [0.313, 8.77, 0.62], [12.716, 8.755, 9.352], [5.459, 14.19, 8.933], [4.71, 8.49, 9.155], [11.28, 1.626, 4.897], [1.591, 7.842, 10.047], [9.695, 12.603, 3.362], [6.732, 10.922, 13.966], [13.454, 6.739, 4.481], [11.629, 14.058, 13.853], [1.392, 14.254, 14.142], [1.901, 7.637, 13.404], [1.828, 11.689, 2.521], [4.986, 0.689, 13.929], [3.774, 6.85, 5.366], [10.237, 0.311, 9.936], [5.193, 2.992, 0.734], [6.151, 12.998, 3.547], [7.972, 1.403, 3.227], [11.461, 4.007, 9.412], [8.861, 13.241, 11.42], [11.493, 6.604, 13.783], [6.026, 5.404, 7.655], [7.588, 2.944, 8.465], [6.517, 13.879, 11.121], [5.691, 3.959, 4.136], [2.869, 11.732, 8.192], [10.352, 9.521, 6.659], [12.94, 12.212, 8.61], [8.057, 6.909, 3.249], [2.393, 5.135, 1.938], [2.966, 12.247, 4.656], [0.05, 2.295, 9.841], [5.77, 10.584, 3.3], [1.918, 0.495, 10.193]], "Sb": [[0.361, 2.545, 4.454], [12.6, 3.145, 11.76], [8.363, 4.875, 13.578], [1.907, 9.004, 2.717], [9.41, 10.697, 10.679], [11.928, 9.725, 3.224], [9.341, 10.482, 1.724], [10.657, 13.446, 7.596], [4.062, 6.83, 0.599], [1.046, 5.28, 12.454], [6.13, 10.382, 10.565], [0.094, 4.268, 0.773]], "Se": [[13.598, 6.195, 7.068], [2.513, 1.273, 12.46], [0.143, 12.618, 12.929], [3.595, 1.342, 8.729], [7.933, 7.14, 0.652], [10.447, 7.789, 8.686], [8.014, 13.048, 5.021], [11.363, 11.738, 4.842], [1.504, 3.943, 8.856], [5.21, 12.058, 7.869], [4.407, 14.139, 4.652], [4.144, 4.616, 6.451], [0.199, 9.124, 4.661], [1.496, 12.596, 6.486], [9.128, 6.391, 11.553], [8.041, 4.482, 6.699], [10.392, 0.542, 2.619], [3.676, 3.175, 2.64], [7.0, 0.926, 7.413], [10.754, 4.44, 0.252], [5.038, 12.308, 12.191], [6.342, 8.872, 12.591], [3.788, 6.571, 10.107], [8.919, 11.596, 8.252], [2.655, 9.305, 8.032], [6.921, 14.074, 1.599], [12.419, 3.615, 3.777], [3.094, 12.948, 0.925], [4.233, 10.211, 5.067], [12.059, 10.943, 10.601], [2.203, 9.392, 11.847], [6.327, 7.752, 7.502], [7.318, 3.518, 1.819], [11.278, 11.487, 14.107], [5.552, 6.364, 3.532], [7.805, 9.407, 3.884], [12.221, 0.367, 11.262], [12.947, 6.148, 11.821], [13.073, 7.108, 1.386], [6.044, 4.23, 9.715], [0.215, 1.546, 1.162], [12.77, 10.109, 7.226], [13.857, 12.376, 2.363], [1.787, 5.718, 4.184], [1.94, 12.37, 10.261], [9.427, 2.672, 10.06], [6.342, 1.697, 12.13], [13.412, 0.376, 5.09], [4.606, 4.716, 13.43], [10.957, 7.769, 4.685], [4.95, 10.043, 1.189], [9.191, 14.167, 13.541], [12.615, 2.312, 7.969]]}}, "structure_relaxed_by_dft": {"cubic_cell_side_angstrom": 14.288, "positions_angstrom": {"Ge": [[13.537, 11.171, 0.297], [9.484, 8.17, 13.191], [13.996, 3.886, 6.868], [11.1, 5.986, 7.707], [0.256, 8.799, 0.561], [12.922, 8.984, 9.461], [5.607, 14.116, 8.857], [4.678, 8.416, 9.194], [11.114, 1.691, 4.868], [1.517, 7.758, 9.993], [9.643, 12.494, 3.42], [6.8, 10.974, 14.016], [13.345, 6.761, 4.543], [11.444, 14.104, 14.146], [1.378, 0.012, 14.153], [1.849, 7.56, 13.376], [1.786, 11.731, 2.553], [4.901, 0.671, 13.732], [3.951, 6.782, 5.286], [10.262, 0.478, 10.015], [5.123, 2.918, 0.627], [6.136, 12.906, 3.705], [7.977, 1.32, 3.18], [11.621, 4.097, 9.553], [8.895, 13.37, 11.482], [11.478, 6.614, 13.71], [6.093, 5.384, 7.643], [7.715, 2.998, 8.635], [6.548, 13.844, 11.078], [5.773, 3.771, 4.039], [2.933, 11.69, 8.217], [10.429, 9.696, 6.816], [13.042, 12.41, 8.721], [8.142, 6.79, 3.18], [2.461, 5.125, 1.912], [2.879, 12.208, 4.729], [14.261, 1.449, 9.055], [5.708, 10.518, 3.366], [2.03, 0.435, 10.159]], "Sb": [[0.094, 2.799, 4.39], [13.305, 2.66, 11.261], [8.427, 4.741, 13.421], [1.885, 9.001, 2.668], [9.532, 10.851, 10.77], [11.902, 9.728, 3.281], [9.251, 10.35, 1.831], [10.788, 13.632, 7.673], [4.08, 6.826, 0.527], [0.86, 5.236, 12.403], [6.213, 10.283, 10.551], [0.103, 4.288, 0.781]], "Se": [[13.616, 6.302, 7.127], [2.612, 1.298, 12.541], [0.195, 12.642, 12.91], [3.738, 1.23, 8.669], [7.912, 6.96, 0.592], [10.623, 8.089, 8.983], [8.038, 13.008, 5.132], [11.399, 11.8, 4.89], [1.265, 3.564, 8.61], [5.283, 11.959, 7.818], [4.381, 14.047, 4.808], [4.229, 4.575, 6.413], [0.172, 9.121, 4.636], [1.471, 12.603, 6.594], [8.964, 6.434, 11.512], [8.208, 4.503, 6.837], [10.334, 0.358, 2.526], [3.661, 3.089, 2.589], [7.281, 0.951, 7.514], [10.858, 4.334, 14.259], [5.133, 12.206, 12.143], [6.349, 8.873, 12.651], [3.763, 6.463, 10.073], [9.094, 11.718, 8.335], [2.66, 9.261, 8.009], [6.774, 13.961, 1.718], [12.07, 3.684, 3.652], [3.082, 13.091, 1.045], [4.086, 10.116, 5.063], [12.166, 11.124, 10.753], [2.133, 9.311, 11.791], [6.36, 7.746, 7.551], [7.29, 3.371, 1.723], [11.187, 11.508, 14.19], [5.661, 6.188, 3.399], [7.734, 9.289, 3.934], [12.14, 0.306, 11.488], [12.94, 6.51, 11.775], [12.944, 7.187, 1.36], [6.037, 4.254, 9.736], [0.032, 1.62, 0.999], [12.86, 10.311, 7.289], [13.818, 12.406, 2.351], [1.856, 5.832, 4.108], [2.135, 12.298, 10.329], [9.536, 2.827, 10.307], [6.281, 1.717, 11.977], [13.324, 0.539, 5.072], [4.536, 4.678, 13.362], [10.98, 7.844, 4.844], [4.952, 10.111, 1.196], [9.06, 0.051, 13.611], [11.92, 2.75, 7.499]]}}, "run_times": ["melt and quench on a learned NEP in LAMMPS, and an anneal on PET-MAD-S 1.6, 6 runs (96 to 104 atoms): 1,081 to 1,480 s each on 4 vCPUs (AMD EPYC).", "r²SCAN+rVV10 relaxation in VASP, 6 runs (96 to 104 atoms): 306 to 1,701 s each on 16 vCPUs (AMD EPYC).", "r²SCAN response to a field in VASP, 3 runs (96 to 101 atoms): 2,697 to 3,590 s each on 16 vCPUs (AMD EPYC).", "r²SCAN+rVV10 force constants in VASP, 3 runs (96 to 101 atoms): 437 to 1,092 s each on 16 vCPUs (AMD EPYC, Intel Xeon).", "r²SCAN+rVV10 elastic constants in VASP, 5 runs (96 to 104 atoms): 663 to 1,165 s each on 16 vCPUs (AMD EPYC, Intel Xeon).", "HSE06 levels in VASP, 4 runs (96 to 104 atoms): 120 to 319 s each on 16 vCPUs (AMD EPYC).", "r²SCAN optical spectrum in VASP, 4 runs (96 to 104 atoms): 382 to 696 s each on 16 vCPUs (AMD EPYC, Intel Xeon).", "r²SCAN response to a field in VASP, with no result: 108 s on 16 vCPUs (AMD EPYC).", "r²SCAN+rVV10 elastic constants in VASP, with no result: 1,549 s on 16 vCPUs (AMD EPYC)."]}